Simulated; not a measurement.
{"formula": "Sr6Y2Al4O15", "space_group": "C2", "property": "point defect", "of": {"defect": "N on O's site", "site": ["O", "2a", 0, 0.5037, 0]}, "method": {"name": "HSE06 supercell at one k-point, with the atoms held where r²SCAN left them after a search in PBEsol, and corrected for its size", "program": "VASP 6.6.1, with our DFT code for the band gap and the permittivities, and pydefect 0.10.1 for the correction", "known_error": "Only two deep acceptors' levels were checked, which were 0.06 and 0.13 eV deeper than measured."}, "notes": ["Each charge's spin was chosen in PBEsol, at a k-point that splits degenerate levels, so a higher one may be the true one. Only the nearest neighbours are listed, so longer bonds may be left out.", "The remaining notes are on the crystal's structure and ground state.", "The gap in r²SCAN is typically 20 to 30% too narrow, by our tests."], "caution": "Some of these results are doubtful; see the notes after them.", "structure": {"cell": {"a": 17.58, "b": 5.733, "c": 7.697, "beta": 90.75}, "sites": [["Sr", "2a", 0, 0, 0], ["Sr", "2b", 0, 0.9351, 0.5], ["Sr", "4c", 0.1591, 0.5644, 0.9671], ["Sr", "4c", 0.1733, 0.5451, 0.5042], ["Y", "4c", 0.157, 0.0404, 0.2463], ["Al", "4c", 0.0131, 0.5004, 0.2267], ["Al", "4c", 0.1907, 0.0521, 0.7561], ["O", "2a", 0, 0.5037, 0], ["O", "4c", 0.0432, 0.2159, 0.272], ["O", "4c", 0.0706, 0.6136, 0.6918], ["O", "4c", 0.0883, 0.7039, 0.2589], ["O", "4c", 0.1371, 0.0324, 0.9481], ["O", "4c", 0.1592, 0.0398, 0.5372], ["O", "4c", 0.2399, 0.3199, 0.7667], ["O", "4c", 0.2393, 0.3293, 0.2269]], "relaxed_in": "r²SCAN", "starting_structure": "a calculated one from the Materials Project"}, "values": {"host_band_gap_eV": 5.72, "stable_charges": [1, 0, -1], "transition_levels": [{"charges": "+1/0", "above_valence_band_eV": 1.39, "below_conduction_band_eV": 4.34}, {"charges": "0/-1", "above_valence_band_eV": 2.21, "below_conduction_band_eV": 3.52}]}, "ground_state": {"method": "r²SCAN", "program": "our DFT code", "energy_above_hull_meV_per_atom": 0, "magnetic_order": "none"}, "notes_on_the_results": {"notes": ["Charges from +1 to −1 were calculated, in a supercell of 81 atoms whose images lie 9.6 Å apart. There, at one k-point, VASP relaxed ten defect structures with PBEsol, and then, with r²SCAN, the best at each charge that the defect held. A relaxation stops, often at its first step in the second functional, once it is predicted to gain under 4 meV more in the first or 8 meV in the second, and that gain is counted. One that runs out of steps may have up to 50 meV left. The size correction (after Kumagai and Oba) uses a static permittivity of 12 to 21 by axis. Of three sites it is on the one that is lowest at a charge of −1, by 0.02 and 0.49 eV in PBEsol. Its other charges were started only there, and on another site its levels may differ. Of the eight sites that O has, only three were calculated.", "VASP then ran HSE06 on three of the defect's structures and on the perfect cell, with the atoms held. Those are the states that were stable in r²SCAN or might become so, and the hybrid hasn't tested any other charge. The valence-band top is the perfect cell's highest level, moved by r²SCAN's step from its k-point to the true top, and the gap of 5.7 eV is HSE06's by our DFT code.", "As the Fermi level rises through the gap, the defect's charge goes from +1 to 0, then −1. (+1/0) lies 1.39 eV above the valence-band top and 4.34 eV below the conduction-band bottom. (0/−1) lies 2.21 eV above the valence-band top and 3.52 eV below the conduction-band bottom.", "Counting from the valence-band top, the study from r²SCAN's energies, in the same gap, has (+1/0) at 1.53 eV; (0/−1) at 2.34 eV.", "At a charge of −1, it has 2 Al at 1.79 Å and 1 Sr at 2.62 Å, where O had 2 Al at 1.76 Å. At a charge of 0, with one unpaired electron and 74% of the atoms' spin on one N, it has 2 Al at 1.82 Å, where O had 2 Al at 1.76 Å. At a charge of +1, with two unpaired electrons and 70% of the atoms' spin on one N, it has 2 Al at 1.86 Å, where O had 2 Al at 1.76 Å.", "HSE06 often makes so wide a gap too narrow, by a few tenths of an eV or, in the widest, by over 2 eV, so levels may lie further from one edge or both than is given, and one just inside the true gap may be missed."]}, "run_times": {"this_property": ["Our DFT code, r²SCAN single point (27 atoms, 24 k-points): 18 s on 4 vCPUs (Intel Xeon).", "Our DFT code, HSE06 single point with band energies (27 atoms, 15 k-points, bands at 3 k-points): 6.9 min on 16 vCPUs (Intel Xeon).", "Our DFT code, r²SCAN single point with band energies (27 atoms, 50 k-points, bands at 4 k-points): 35 s on 16 vCPUs (Intel Xeon).", "Our DFT code, r²SCAN DFPT Γ-point phonons, permittivity and Born charges with their ground state (27 atoms, 24 k-points, 48-point k-mesh for the field's response in a reduced basis): 33 min on 16 vCPUs (Intel Xeon).", "pydefect, finite-size charge corrections, 11 runs: 2 to 3 s each on 4 vCPUs, summing to 27 s.", "Its runs, timed or not, include those on the perfect crystal, and the semilocal search for the defect's structures."]}}